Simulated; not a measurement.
{"film": "amorphous In–Ga–Zn oxide (In:Ga:Zn = 1:4:1)", "defect": "an oxygen vacancy", "method": "Plane-wave PAW DFT in VASP 6.6.1, with the potentials In_d, Ga_d_GW, Zn, O and H, at 450 eV, in a periodic amorphous cell of about 72 metal atoms, made self-consistent at the one k-point (¼, ¼, ¼). Each run begins with a rough one in PBEsol, which in a charged cell gives a BRMIX warning, as it starts from neutral atoms. Every run is a single point at a structure that r²SCAN relaxed in our DFT code, in a cell that a learned potential had quenched. A defect's structure is a minimum from a search about one site. It needn't be the lowest there, nor its charge the stable one. The cell has one defect for about 100 O, and a uniform background cancels any charge. Its O are matched to the perfect film's by the least movement, which also names any vacant site, and a distance from the defect is from the nearest of that site and its H. r²SCAN and LAK are meta-GGAs, and HSE06 is a screened hybrid. A quadrupole coupling, as NMR sees it, is C_Q = eQV_zz/h, where V_zz is the largest principal value in size of the electric field gradient at the nucleus, with the atoms at rest and no spin. η is that tensor's asymmetry, from 0 to 1, and near 1 the sign of C_Q means little. Q is 2.85783 for ²H, −25.58 for ¹⁷O, 772 for ¹¹⁵In, 107 for ⁷¹Ga and 122 for ⁶⁷Zn, in mb (Pyykkö, Mol. Phys. 116, 1328, 2018), the last good to 8%. The cores are frozen, so their polarisation is left out. The atoms described are any H, any hydroxyl's O, the nearest metal to any H on metal and, where electrons are trapped, the nearby metal or pair of metals whose spheres gain most s electrons in r²SCAN. Beside an H, those must also match the metals that hold the electrons in our DFT code. If that leaves no O or no metal, the most changed one is added, which is that within 4 Å whose 1s level the defect moves most, up or down. In, Ga and Zn count as bonded to O within 2.65, 2.35 and 2.5 Å, and to H within 2.45, 2.2 and 2.25, and H to O within 1.3.", "film's_making": "The film is modelled by 8 cubic, periodic and stoichiometric cells of 174 atoms, with no surface and no hydrogen of their own. A learned potential cooled each from a melt, at 10 K/ps from 1,900 to 700 K, at no pressure. r²SCAN relaxed the cells to zero pressure, though a cube keeps a shear stress of about 1 GPa, and aged them: it put a vacancy (neutral, and +2) or a proton at each O, or a hydride beside each metal atom, relaxed, undid that and relaxed again, and kept any form that was over 0.04 eV lower with no O–O or metal–metal bond. A wider search can still find lower ones. A sputtered or ALD film isn't made so, and its structure may differ.", "known_errors": "Against PySCF's r²SCAN with all electrons in 11 small molecules, the gradients at In, Ga and Zn were on average 10 to 12% too small with the usual potentials, and 2 to 4% with semicore ones, which free the next s and p shells. With either they were about 4% too small at O, and 3% too large at H. In four cells of amorphous InGaZnO₄, semicore potentials raised In's by 10%, Ga's by 9% and Zn's by 4%. No value here is corrected for that. In five defects' cells with the usual potentials, a cutoff of 600 eV or four k-points moved an element's in r²SCAN by under 1% on average. No larger cell was tried, and no second code has repeated a film.", "lab_check": "Against seven measured couplings of Zn, Ga and O in crystalline oxides and hydroxides, r²SCAN's median miss was 20%, which misses our bar of 15%, LAK's 20% and HSE06's 18%. r²SCAN's were 20 to 26% too small at three Ga, 43% at the one Zn, and up to 17% too large at three O. With semicore potentials, which we tried afterwards, its median miss was 18%. We found none at In or H, or in a film.", "series": "Quadrupole couplings: oxygen vacancies in amorphous In–Ga–Zn oxide (In:Ga:Zn = 1:4:1)", "cell": {"name": "cell 2, site 131", "atoms_with_no_defect": "In12 Ga48 Zn12 O102", "side_Å": 12.82, "film's_density_g/cm³": 5.53}, "charge": "0", "metals_about_the_vacant_site_in_the_perfect_film": "InGa", "atoms_within_4_Å_of_the_defect_or_described_below,_by_their_numbers_in_this_cell,_xyz_in_Å": "the vacant site: 0.00 0.00 0.00; Ga 29: -0.83 1.29 0.60; In 0: -1.00 -1.34 0.20; O 77: 0.28 -2.26 -1.28; O 107: 1.08 0.64 -2.34; O 73: 0.08 2.69 -0.25; Ga 17: 1.41 -1.11 -2.12; O 141: -0.23 1.54 2.40; Zn 69: 1.59 2.17 -1.27; O 85: -2.01 -0.43 -2.23; O 171: -2.16 -0.83 2.26; O 140: -0.01 -2.88 1.67; O 120: -2.64 1.86 0.92; O 93: 3.12 -1.09 -1.42; O 81: -2.66 -2.46 -0.37; Ga 32: -1.36 0.46 3.36; O 76: 3.26 1.78 -0.35; Ga 21: -2.24 1.35 -2.75; O 157: 3.07 -2.35 0.97", "nuclei": [{"nucleus": "¹⁷O of atom 171", "is": "the most changed O within 4 Å", "neighbours_(and_how_many_O_each_metal_has)": "Ga at 1.86 Å (4 O), Ga at 1.87 Å (4 O), Zn at 2.32 Å (5 O), In at 2.42 Å (4 O)", "from_the_defect_Å": 3.23, "in_the_perfect_film": "Ga at 1.89 Å (4 O), Ga at 1.89 Å (4 O), In at 2.27 Å (5 O), Zn at 2.43 Å (5 O)", "moved_from_there_Å": 0.14, "in_the_perfect_film_in_r²SCAN": {"C_Q_MHz": 5.14, "η": 0.22}, "C_Q_MHz": {"r²SCAN": 4.68, "LAK": 4.5, "HSE06": 4.79}, "η": {"r²SCAN": 0.54, "LAK": 0.55, "HSE06": 0.55}}, {"nucleus": "¹¹⁵In of atom 0", "is": "a metal with a share of the trapped electrons", "neighbours": "O at 2.08, 2.16, 2.35 and 2.42 Å; nearest metal Ga at 2.67 Å", "from_the_defect_Å": 1.68, "in_the_perfect_film": "O at 2.03, 2.03, 2.12, 2.20 and 2.27 Å; nearest metal Zn at 3.23 Å", "moved_from_there_Å": 0.4, "s_electrons_gained_in_r²SCAN": 0.1, "in_the_perfect_film_in_r²SCAN": {"C_Q_MHz": -266, "η": 0.48}, "C_Q_MHz": {"r²SCAN": -369, "LAK": -377, "HSE06": -392}, "η": {"r²SCAN": 0.64, "LAK": 0.61, "HSE06": 0.62}}, {"nucleus": "⁷¹Ga of atom 29", "is": "a metal with a share of the trapped electrons", "neighbours": "O at 1.87, 1.91 and 1.92 Å; nearest metal In at 2.67 Å", "from_the_defect_Å": 1.65, "in_the_perfect_film": "O at 1.80, 1.83, 1.87 and 1.88 Å; nearest metal Ga at 2.96 Å", "moved_from_there_Å": 0.25, "s_electrons_gained_in_r²SCAN": 0.09, "in_the_perfect_film_in_r²SCAN": {"C_Q_MHz": 14.1, "η": 0.9}, "C_Q_MHz": {"r²SCAN": -16.7, "LAK": -18.4, "HSE06": -17.3}, "η": {"r²SCAN": 0.6, "LAK": 0.56, "HSE06": 0.6}}], "other_atoms_within_4_Å": {"columns": "the atom (and its neighbours), its distance from the defect in Å, C_Q in MHz in the perfect film in r²SCAN, the same here in r²SCAN, LAK and HSE06, and η here in r²SCAN", "rows": ["O 77 (InGa2) 2.61 5.30 5.97 5.55 6.18 0.43", "O 107 (Ga2Zn) 2.65 4.83 4.93 4.61 5.12 0.52", "O 73 (Ga2Zn) 2.70 4.80 5.19 4.81 5.38 0.55", "Ga 17 (4 O) 2.78 -27.5 -15.3 -15.3 -15.7 0.82", "O 141 (Ga3) 2.86 5.62 5.39 5.04 5.59 0.42", "Zn 69 (4 O) 2.98 14.4 14.4 14.6 14.6 0.82", "O 85 (Ga3) 3.04 -4.11 -3.81 -3.66 -3.90 0.86", "O 140 (InGaZn2) 3.33 -3.05 -2.67 -2.57 -2.80 0.47", "O 120 (Ga2Zn) 3.36 6.19 5.93 5.65 6.05 0.18", "O 93 (Ga2Zn) 3.60 -3.67 -3.75 -3.56 -3.90 0.86", "O 81 (In2Ga) 3.64 5.24 5.14 4.70 5.46 0.32", "Ga 32 (4 O) 3.66 -13.9 -12.6 -12.5 -13.0 0.39", "O 76 (Ga2Zn) 3.73 4.67 4.82 4.37 5.02 0.56", "Ga 21 (4 O) 3.80 15.5 15.2 15.2 15.7 0.83", "O 157 (Ga3) 3.98 5.47 5.29 4.97 5.49 0.23"]}, "run_times": ["r²SCAN ground state, with core levels and field gradients, in VASP, 2 runs (173 to 174 atoms): 704 to 726 s each on 16 vCPUs (AMD EPYC).", "LAK ground state, with core levels and field gradients, in VASP (173 atoms): 747 s on 16 vCPUs (AMD EPYC).", "HSE06 ground state, with core levels and field gradients, in VASP (173 atoms): 4,108 s on 16 vCPUs (AMD EPYC)."]}